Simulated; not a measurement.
{"formula": "HfAl3", "space_group": "I4/mmm", "property": "relaxed structure and formation energy", "method": {"name": "r²SCAN", "program": "our DFT code", "known_error": "On alloys and other crystals with few anions or none in our tests, it missed measured formation enthalpies by 0.05 eV per atom and volumes by 1.5% on average."}, "notes": ["A learned potential took the relaxation's first steps, and DFT finished it. No distortion of lower symmetry was looked for, except any that an order of spins or orbitals brings, so the crystal may be unstable against one.", "The values with spin–orbit coupling rest on a further run, with no atom moved. All the others leave it out.", "The hull is built from a list of measured and predicted phases of these elements, in the same method. Most of those were relaxed by a learned potential and then loosely by DFT, which in a few left the potential's cell as it was.", "In our tests the cohesive energies of 22 transition metals missed by 0.4 eV per atom on average, and a compound carries its elements' errors in proportion.", "The states at the Fermi level are averaged over about 0.1 eV.", "A label such as Al1 counts that element's sites, in the structure's order.", "The formation energy is relative to hcp Hf and fcc Al.", "The relaxed crystal is itself among the listed phases, one from the Materials Project."], "structure": {"cell": {"a": 3.975, "c": 17.073}, "sites": [["Hf", "4e", 0, 0, 0.1193], ["Al", "4c", 0, 0.5, 0], ["Al", "4d", 0, 0.5, 0.25], ["Al", "4e", 0, 0, 0.375]], "relaxed_in": "r²SCAN", "before_relaxation": {"source": "a calculated one from the Materials Project", "space_group": "I4/mmm", "cell": {"a": 3.97, "c": 17.086}, "sites": [["Hf", "4e", 0, 0, 0.1194], ["Al", "4c", 0, 0.5, 0], ["Al", "4d", 0, 0.5, 0.25], ["Al", "4e", 0, 0, 0.3751]]}}, "values": {"formation_energy_eV_per_atom": -0.439, "energy_above_hull_meV_per_atom": 0, "cohesive_energy_eV_per_atom": 4.72, "band_gap_eV": 0.0, "states_at_fermi_level_per_eV_per_atom": 0.27, "unenhanced_sommerfeld_coefficient_mJ_per_K2_per_mol_of_atoms": 0.63, "density_g_per_cm3": 6.39, "volume_Å3_per_atom": 16.86, "magnetic_order": "none", "formation_energy_with_spin_orbit_eV_per_atom": -0.439, "band_gap_with_spin_orbit_eV": 0.0, "states_at_fermi_level_with_spin_orbit_per_eV_per_atom": 0.27, "dimensions_of_bonding": 3, "is_polar": false, "nearest_neighbours_Å": {"Al–Al": 2.81, "Hf–Al": 2.81}, "neighbours": {"Hf": "12 Al (4 at 2.81, 4 at 2.85 and 4 at 2.99 Å) [cuboctahedron]", "Al1": "8 Al (4 at 2.81 and 4 at 2.92 Å) and 4 Hf at 2.85 Å [cuboctahedron]", "Al2": "8 Al (4 at 2.81 and 4 at 2.92 Å) and 4 Hf at 2.99 Å [cuboctahedron]", "Al3": "4 Hf at 2.81 Å and 8 Al at 2.92 Å [cuboctahedron]"}, "shortest_distances_of_other_pairs_Å": {"Hf–Hf": 3.97}, "lowest_mixture_of_other_formulas": [{"formula": "HfAl2", "space_group": "P6_3/mmc", "share_of_atoms": 0.75, "formation_energy_eV_per_atom": -0.512, "structure_is_from": "the Materials Project"}, {"formula": "Al", "share_of_atoms": 0.25}], "energy_above_that_mixture_meV_per_atom": -55}, "measured": ["The measured enthalpy of formation is −0.384 ± 0.021 eV per atom, at 300 K, by direct drop calorimetry, taken here to be of the form with space group I4/mmm (Delsante et al., Thermochimica Acta, 2024).", "A measured enthalpy of formation is usually for about 298 K, and from the elements in their standard states. It includes zero-point motion and the heat that the compound and its elements take up from 0 K, which a calculated formation energy leaves out.", "Measured: band gap 0 eV (metallic, no gap).", "Measured: density 6.31 g/cm³ (X-ray).", "Measured: formation enthalpy -148 kJ/mol (give or take 0.021, at 300 K, by direct drop calorimetry).", "Measured: formation enthalpy -148 kJ/mol (powder, 300 K, high-temperature direct drop calorimetry).", "Measured: formation enthalpy -148 kJ/mol, or -0.3835 eV/atom (powder, 300 K, high-temperature direct drop calorimetry)."], "notes_on_the_results": {"notes": ["Only estimates put some other structures of this formula higher, so one may still be lower. They rest partly on a stored DFT result in ABINIT's r²SCAN, shifted by a fit to the scale of our DFT code's r²SCAN, and partly on a structure that a learned potential relaxed, and DFT didn't. Of those with another symmetry than this one, the nearest is in space group Pm-3m, and is estimated to lie about 30 meV per atom higher.", "No moments survive from a start with parallel spins."]}, "run_times": {"relaxation_and_ground_state": ["The learned potential PET-MAD, first guess at the structure, which DFT may not use (8 atoms): 7 s on 4 vCPUs (AMD EPYC).", "Our DFT code, r²SCAN single point, 4 runs (8 atoms): from 4 s (243 k-points, light settings) to 16 s (243 k-points, spin-polarised, light settings) on 4 vCPUs, summing to 34 s.", "Our DFT code, r²SCAN relaxation (8 atoms, 400 k-points, 6 steps): 25 s on 4 vCPUs (Intel Xeon 6975P-C).", "Our DFT code, r²SCAN single point with band energies (8 atoms, 400 k-points, bands at 157 k-points): 16 s on 4 vCPUs (Intel Xeon 6975P-C).", "Our DFT code, r²SCAN single point with density of states (8 atoms, 144 k-points, 1,152-point k-mesh for the density of states): 6 s on 4 vCPUs (AMD EPYC 9R45).", "Our DFT code, r²SCAN+SOC single point with density of states (8 atoms, 144 k-points, 1,152-point k-mesh for the density of states): 49 s on 4 vCPUs (AMD EPYC 9R45).", "Together these used 9.1 vCPU-minutes."]}}